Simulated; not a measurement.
{"formula": "Rb3K(O2)4", "space_group": "I-42m", "property": "relaxed structure and formation energy", "method": {"name": "r²SCAN", "program": "dft", "known_error": "On oxides and halides in our tests, it missed measured formation enthalpies by 0.07 eV per atom and volumes by 1% on average. Its competing phases and elements may have used any of our builds. Put on one zero, their energies agreed within 0.13 meV per atom in nine of ten, but about one magnetic run in fifty ended in another state."}, "notes": ["A learned potential took the relaxation's first steps, and DFT finished it. No distortion of lower symmetry was looked for, except any that an order of spins or orbitals brings, so the crystal may be unstable against one.", "The hull is built from a list of measured and predicted phases of these elements, in the same method. Most of those were relaxed by a learned potential and then loosely by DFT, which in a few left the potential's cell as it was.", "A label such as Rb1 counts that element's sites, in the structure's order.", "The formation energy is relative to bcc Rb, bcc K and O₂ molecules.", "Our list of phases has no other structure of this formula, so none was compared.", "Where the moments lie on non-metals, the gap in r²SCAN can be far narrower than a hybrid functional's.", "r²SCAN can choose the wrong magnetic order, or give one to a crystal that really has none."], "structure": {"cell": {"a": 7.634, "c": 8.499}, "sites": [["Rb", "2a", 0, 0, 0], ["Rb", "4d", 0, 0.5, 0.25], ["K", "2b", 0, 0, 0.5], ["O", "8i", 0.1698, 0.1698, 0.261], ["O", "8i", 0.2413, 0.2413, 0.3892]], "relaxed_in": "r²SCAN", "before_relaxation": {"source": "a calculated one from the Alexandria database", "space_group": "I-42m", "cell": {"a": 7.703, "c": 8.839}, "sites": [["Rb", "2a", 0, 0, 0], ["Rb", "4d", 0, 0.5, 0.25], ["K", "2b", 0, 0, 0.5], ["O", "8i", 0.1642, 0.1642, 0.2566], ["O", "8i", 0.2375, 0.2375, 0.3807]]}}, "values": {"formation_energy_eV_per_atom": -0.888, "energy_above_hull_meV_per_atom": 50, "cohesive_energy_eV_per_atom": 3.04, "band_gap_eV": 0.78, "gap_is_direct": false, "least_direct_gap_eV": 0.8, "density_g_per_cm3": 2.84, "volume_Å3_per_atom": 20.64, "magnetic_order": "antiferromagnetic", "kind_of_order_is_decided_in_this_method": true, "net_moment_μB_per_formula_unit": 0.0, "dimensions_of_bonding": 3, "is_polar": false, "nearest_neighbours_Å": {"O–O": 1.34, "K–O": 2.74, "Rb–O": 2.84}, "neighbours": {"Rb1": "8 O (4 at 2.88 and 4 at 2.95 Å) [RbO₈ triangular dodecahedron]", "Rb2": "8 O (4 at 2.84 and 4 at 2.95 Å)", "K": "8 O (4 at 2.74 and 4 at 2.77 Å)", "O1": "1 O at 1.34 Å, 1 K at 2.74 Å and 3 Rb (2 at 2.84 and 1 at 2.88 Å)", "O2": "1 O at 1.34 Å, 1 K at 2.77 Å and 3 Rb at 2.95 Å"}, "lowest_mixture_of_other_formulas": [{"formula": "RbO2", "space_group": "Immm", "share_of_atoms": 0.75, "formation_energy_eV_per_atom": -0.936, "structure_is_by_analogy": true}, {"formula": "KO2", "space_group": "Immm", "share_of_atoms": 0.25, "formation_energy_eV_per_atom": -0.945, "structure_is_by_analogy": true}], "energy_above_that_mixture_meV_per_atom": 50}, "notes_on_the_results": {"notes": ["The relaxed crystal is itself among the listed phases, one from Alexandria.", "The band gap is indirect, from Γ to the zone-boundary point k = (0.5, 0, 0.5). The least direct gap lies at Γ. Here k is in the reciprocal axes of the conventional cell."]}, "run_times": {"relaxation_and_ground_state": ["The learned potential PET-MAD, first guess at the structure, which DFT may not use (12 atoms): 13 s on 4 vCPUs (Intel Xeon).", "r²SCAN single point, 12 runs: from 8 s (12 atoms, 75 k-points, light settings) to 64 s (12 atoms, 192 k-points, spin-polarised) on 4 vCPUs, summing to 4.5 min.", "r²SCAN single point (24 atoms, 32 k-points, spin-polarised, light settings): 3 s on one H100 GPU.", "r²SCAN single point, 2 runs (12 atoms, 192 k-points, spin-polarised): 7 to 16 s each on 16 vCPUs (AMD EPYC).", "r²SCAN relaxation (12 atoms, 72 k-points, spin-polarised, 6 steps): 31 s on 4 vCPUs (Intel Xeon 6975P-C).", "r²SCAN single point (12 atoms, 75 k-points, spin-polarised, light settings): 17 s on 4 vCPUs (Intel Xeon).", "r²SCAN single point with band energies (12 atoms, 192 k-points, bands at 152 k-points, spin-polarised): 28 s on 16 vCPUs (AMD EPYC).", "r²SCAN single point with band energies (12 atoms, 192 k-points, bands at 15 k-points, spin-polarised): 60 s on 4 vCPUs (Intel Xeon Platinum 8488C).", "Together these used 40 vCPU-minutes and 3 s of an H100."]}}